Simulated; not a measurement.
{"formula": "HfTi2N3", "space_group": "Immm", "property": "plasma frequency and Fermi velocity", "method": {"name": "r²SCAN", "program": "The DFT code and BoltzTraP2 26.3.1", "known_error": "In our tests on 28 metals, its plasma frequencies missed the measured ones by 13% in the median and were mostly too high, most of all in the magnets Fe and FeSn, at 1.7 and 2.6 times the measured."}, "notes": ["BoltzTraP2 interpolated the bands from 484 irreducible k-points. The sums over the Fermi surface are at 300 K, without spin–orbit coupling. The plasma frequency is Drude's, unscreened. All electrons are taken to have one mean free path λ, which isn't calculated. Correlations that make electrons heavier are left out."], "structure": {"cell": {"a": 3.077, "b": 4.347, "c": 9.227}, "sites": [["Hf", "2a", 0, 0, 0], ["Ti", "4i", 0, 0, 0.3289], ["N", "2d", 0.5, 0, 0.5], ["N", "4j", 0.5, 0, 0.1704]], "relaxed_in": "r²SCAN", "starting_structure": "a calculated one from the Alexandria database"}, "values": {"plasma_frequency_eV": 6.85, "rms_fermi_velocity_1e5_m_per_s": 6.82, "resistivity_times_mean_free_path_1e-16_ohm_m2": 7.46, "lowest_plasma_frequency_eV": 5.88, "highest_plasma_frequency_eV": 7.8, "resistivity_times_mean_free_path_along_best_axis_1e-16_ohm_m2": 5.93, "resistivity_times_mean_free_path_along_worst_axis_1e-16_ohm_m2": 9.67}, "ground_state": {"method": "r²SCAN", "program": "dft", "energy_above_hull_meV_per_atom": 32, "magnetic_order": "none"}, "notes_on_the_results": {"notes": ["The plasma frequency is 7.80 eV along b, 6.72 along a and 5.88 along c, with a root mean square of 6.85.", "The resistivity times λ is 5.93 × 10⁻¹⁶ Ω m² along b, 7.68 along a and 9.67 along c, with a harmonic mean of 7.46."]}, "run_times": {"this_property": ["r²SCAN single point with band energies, 3 runs (6 atoms, 648 k-points): from 11 s (bands at 192 k-points) to 15 s (bands at 320 k-points) on 4 vCPUs (AMD EPYC), summing to 41 s.", "BoltzTraP2, band interpolation and Boltzmann transport, 2 runs (6 atoms, 4 bands): 10 s (484 irreducible k-points) and 11 s (192 irreducible k-points) on 4 vCPUs (AMD EPYC).", "Together these used 4.1 vCPU-minutes."]}}